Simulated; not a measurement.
{"formula": "Zn2PtO4", "space_group": "P4_322", "property": "spin–orbit splittings at the band edges", "method": {"name": "r²SCAN with spin–orbit coupling", "program": "dft", "known_error": "In our tests on 11 semiconductors with no atom heavier than tellurium, r²SCAN's split-off energies were typically 5% under the measured ones (in Carrier and Wei, arXiv:cond-mat/0403409), while its gaps are usually too narrow, and its spin splittings have had only one test against measurement (Sakano et al., arXiv:1205.3005)."}, "notes": ["The bands, and so the gap, were made self-consistent with spin–orbit coupling, with no atom moved.", "Coordinates of k are in the reciprocal axes of the conventional cell.", "The remaining notes are on the crystal's structure and ground state.", "The gap of an oxide of Zn, Cd, In or tetravalent Sn in r²SCAN is often half the real one."], "structure": {"cell": {"a": 6.051, "c": 8.512}, "sites": [["Zn", "4a", 0, 0.2298, 0], ["Zn", "4c", 0.2529, 0.2529, 0.625], ["Pt", "4b", 0.5, 0.2449, 0], ["O", "8d", 0.0148, 0.2609, 0.2442], ["O", "8d", 0.2554, 0.4775, 0.013]], "relaxed_in": "r²SCAN", "starting_structure": "a guess, made by putting other elements into another crystal's structure, and relaxing or resizing it with learned potentials"}, "values": {"r²SCAN_gap_without_the_coupling_eV": 2.2, "r²SCAN_gap_with_the_coupling_eV": 2.15, "valence_top_at": "near k = (0.5, 0.5, 0.42)", "conduction_bottom_at": "near k = (0.5, 0.5, 0.42)", "valence_spin_splitting_meV": 11, "valence_spin_splitting_coefficient_α_eV_Å": 0.09, "conduction_spin_splitting_meV": 6, "conduction_spin_splitting_coefficient_α_eV_Å": "under 0.05"}, "ground_state": {"method": "r²SCAN", "program": "dft", "energy_above_hull_meV_per_atom": 0, "magnetic_order": "none"}, "notes_on_the_results": {"notes": ["Without the coupling, neither edge is a threefold level that lies clear of the other bands, so no split-off energy is given.", "Spins at the valence edge: the band's two branches lie 11 meV apart. The edge lies 0.061 Å⁻¹ from A, where time reversal makes them meet, and 2.7 meV higher than the band there. Near A they part by 2αk, with a linear coefficient α of 0.09 eV Å along [0 0 1] and next to nothing across it. The spins keep mostly to one axis, along [0 0 1]. Their component along it makes up 100% of their squared length, with each direction of k weighted by its splitting squared. Rashba's pattern makes up 0% of the spins' squared length, with the same weights.", "Spins at the conduction edge: the band's two branches lie 5.9 meV apart. The edge lies 0.061 Å⁻¹ from A, where time reversal makes them meet, and 1.1 meV lower than the band there. Near A they have no splitting that is linear in k, or one with a coefficient under 0.05 eV Å. The fit gives about 0.048, which is too small to be resolved here."]}, "run_times": {"this_property": ["r²SCAN+SOC single point with band energies (28 atoms, 36 k-points, with a search for the band edges over many further k-points): 99 s on 16 vCPUs (AMD EPYC)."]}}